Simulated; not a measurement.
{"material": "Ni₂Si on H-terminated diamond(111)", "family": "contacts to diamond", "design": {"semiconductor": "diamond", "face": "(111)", "contact": "Ni2Si", "termination": "H"}, "name": "Ni₂Si on H-terminated diamond(111)", "semiconductor": "diamond", "semiconductor_face": "(111)", "contact": "Ni2Si", "contact_structure": "Co₂Si type", "contact_space_group": "Pnma", "spin": "none, so any magnetic order is left out", "terminating_element": "H", "segregated_element": null, "method": "Periodic cells of alternating semiconductor and contact, each with two interfaces and its own orientation of the contact, which takes the strain. The learned potential PET-MAD chose each cell's endings and arrangement. Our DFT code then relaxed all but the semiconductor's middle in r²SCAN (PAW, 480 eV). A barrier joins r²SCAN's Fermi level to the bulk's HSE06 band edges through the electrostatic potential in that middle, with spin–orbit coupling in the valence edge. It and the interface energy are means of the cell's two interfaces. The interface energy is against the bulk semiconductor and the strained contact, whose strain energy is the learned potential's, at the chemical potentials given, which are in the middle of any range that is left free, and against the pure element for any added atoms. That with no reservoir has each cell at the potentials that favour it least, of those that the two crystals allow. A relaxation has settled once its forces are under 0.12 eV/Å and the next step promises under 0.03 eV, or once they are under 0.35 eV/Å and two steps have gained under 0.03 eV.", "check_against_measurements": {"summary": "This method failed its comparison with measurements on such contacts. Against published hole barriers of 38 contacts on bare or terminated diamond, it was 0.62 eV off (root mean square), and 0.31 eV too high on average. The difference between two contacts or terminations was 0.66 eV off, which ties with the 0.67 eV of predicting none. Compounds and interface energies are unchecked. That comparison came before terminated faces were made to keep their order, and a rerun of most of those cases was no better. The calculated gap is 5.30 eV, against a measured 5.47 (as quoted by Baumann and Nemanich, Journal of Applied Physics 83, 2072, 1998). So these values are this method's, and aren't known to be a real contact's.", "properties": {}}, "notes": ["every interface is clean and at 0 K; the search lets the outer 3 to 4 Å of each crystal mix, which for a reactive metal can take up most or all of the contact, as that may be only 11 Å thick", "the search is short and can miss the lowest arrangement, and the barriers have no image lowering or band bending", "the k-mesh is shifted to leave out the zone's centre, so states at a band's very edge aren't sampled; a negative barrier means that the Fermi level lies in the band, and its size is rough", "VASP supplied the band edges' small steps from the k-mesh to the true extrema, and the spin–orbit shift", "each face has one terminating atom for each of its outer atoms, and the search favoured arrangements that keep that layer on it under the contact"], "caution": "Some of these results are doubtful; see the notes after them.", "electron_barrier_eV": 4.81, "hole_barrier_eV": 0.49, "hse06_band_gap_eV": 5.3, "interface_energy_J_per_m2": 0.99, "interface_energy_with_no_reservoir_J_per_m2": 1.3, "values_are": "means over the cells", "cells_without_a_result": 0, "barrier_standard_error_eV": 0.1, "barrier_standard_error_is": "from the 0.14 eV by which such a contact's cells usually scatter", "chemical_potentials_against_the_elements_eV": {"C": 0.0, "Ni": -0.4, "Si": -0.79}, "cells": [{"contact_face": "(100)", "contact_strains_percent": [2.1, -6.6], "area_angstrom2": 49.4, "formula": "C180H18Ni44Si24", "electron_barrier_eV": 4.8, "hole_barrier_eV": 0.49, "interface_energy_J_per_m2": 0.8, "k_mesh": [4, 4, 1], "largest_force_eV_per_angstrom": 0.139, "relaxation_settled": true, "thickest_mixed_layer_angstrom": 0.0, "contact_atoms": 68, "contact_atoms_over_3.6_angstrom_from_the_semiconductors": 68, "structure_from_the_learned_potential": {"lattice_angstrom": [[7.553, 0.0, 0.0], [-3.777, 6.541, 0.0], [-3.539, 1.774, 39.133]], "species": ["Ni", "Ni", "Si", "Si", "Ni", "Ni", "Si", "Si", "Ni", "Ni", "Ni", "Ni", "Si", "Si", "Ni", "Ni", "Si", "Si", "Ni", "Ni", "H", "H", "H", "H", "H", "H", "H", "H", "H", "C", "C", "C", "C", "C", "C", "C", "C", "C", "C", "C", "C", "C", "C", "C", "C", "C", "C", "C", "C", "C", "C", "C", "C", "C", "C", "C", "C", "C", "C", "C", "C", "C", "C", "C", "C", "C", "C", "C", "C", "C", "C", "C", "C", "C", "C", "C", "C", "C", "C", "C", "C", "C", "C", "C", "C", "C", "C", "C", "C", "C", "C", "C", "C", "C", "C", "C", "C", "C", "C", "C", "C", "C", "C", "C", "C", "C", "C", "C", "C", "C", "C", "C", "C", "C", "C", "C", "C", "C", "C", "C", "C", "C", "C", "C", "C", "C", "C", "C", "C", "C", "C", "C", "C", "C", "C", "C", "C", "C", "C", "C", "C", "C", "C", "C", "C", "C", "C", "C", "C", "C", "C", "C", "C", "C", "C", "C", "C", "C", "C", "C", "C", "C", "C", "C", "C", "C", "C", "C", "C", "C", "C", "C", "C", "C", "C", "C", "C", "C", "C", "C", "C", "C", "C", "C", "C", "C", "C", "C", "C", "C", "C", "C", "C", "C", "C", "C", "C", "C", "C", "C", "C", "C", "C", "C", "C", "C", "C", "C", "C", "H", "H", "H", "H", "H", "H", "H", "H", "H", "Ni", "Ni", "Si", "Si", "Ni", "Ni", "Si", "Si", "Ni", "Ni", "Ni", "Ni", "Si", "Si", "Ni", "Ni", "Si", "Si", "Ni", "Ni", "Ni", "Ni", "Ni", "Ni", "Ni", "Ni", "Si", "Si", "Si", "Si", "Ni", "Ni", "Ni", "Ni", "Ni", "Ni", "Ni", "Ni", "Si", "Si", "Si", "Si", "Ni", "Ni", "Ni", "Ni", "Ni", "Ni"], "cartesian_positions_angstrom": [[-1.859, 3.363, -17.05], [1.908, 3.362, -17.047], [5.686, 1.166, -16.893], [1.912, 1.165, -16.881], [3.8, 0.028, -16.665], [0.02, 0.038, -16.632], [3.802, 4.4, -16.49], [0.024, 4.396, -16.44], [3.799, 2.258, -15.593], [0.024, 2.259, -15.578], [-1.864, 5.399, -15.411], [1.91, 5.396, -15.411], [-1.864, 3.261, -14.528], [1.909, 3.261, -14.528], [5.687, 1.078, -14.546], [1.912, 1.078, -14.534], [0.023, 6.524, -14.286], [-3.756, 6.533, -14.255], [3.8, 4.335, -14.153], [0.022, 4.33, -14.099], [0.01, 4.357, -11.615], [-2.52, 4.359, -11.602], [3.774, 2.178, -11.606], [1.266, 2.181, -11.607], [2.526, 4.37, -11.607], [2.522, -0.0, -11.599], [-1.253, 2.176, -11.607], [0.003, 0.004, -11.6], [5.034, -0.001, -11.605], [0.004, 4.358, -10.504], [1.262, 2.179, -10.506], [-2.517, 4.358, -10.5], [3.78, 2.178, -10.503], [2.522, 4.36, -10.505], [2.521, -0.001, -10.499], [-1.258, 2.179, -10.506], [0.001, -0.0, -10.499], [5.039, -0.0, -10.505], [-1.256, 5.084, -10.022], [1.262, 5.086, -10.024], [5.039, 2.904, -10.019], [3.779, 5.086, -10.016], [6.296, 0.728, -10.018], [3.781, 0.726, -10.016], [2.522, 2.906, -10.018], [0.001, 2.904, -10.022], [1.262, 0.726, -10.016], [-1.258, 5.087, -8.476], [6.294, 0.729, -8.476], [5.035, 2.907, -8.478], [3.78, 5.085, -8.474], [3.776, 0.728, -8.473], [1.258, 5.086, -8.478], [2.518, 2.906, -8.474], [0.001, 2.907, -8.476], [1.261, 0.726, -8.475], [0.002, 1.452, -7.961], [1.261, 3.633, -7.961], [-1.26, 3.632, -7.966], [2.518, 1.454, -7.961], [-0.0, 5.815, -7.962], [2.52, 5.815, -7.962], [3.777, 3.631, -7.963], [-2.516, 5.814, -7.964], [5.035, 1.455, -7.963], [2.52, 1.454, -6.421], [1.264, 3.63, -6.419], [0.008, 1.452, -6.419], [3.777, 3.632, -6.422], [2.521, 5.812, -6.418], [0.002, 5.815, -6.419], [-1.257, 3.636, -6.423], [5.033, 1.451, -6.421], [-2.516, 5.816, -6.423], [0.004, 4.36, -5.908], [2.52, 4.36, -5.906], [1.263, 2.179, -5.903], [3.777, 2.181, -5.908], [-2.518, 4.361, -5.906], [-1.258, 6.541, -5.908], [7.554, -0.001, -5.907], [5.039, -0.003, -5.909], [6.297, 2.178, -5.912], [3.781, 2.179, -4.369], [6.295, 2.18, -4.369], [-0.0, 0.0, -4.366], [2.52, 4.362, -4.366], [1.26, 2.18, -4.364], [0.002, 4.36, -4.367], [2.519, -0.002, -4.368], [5.036, 4.36, -4.363], [5.039, -0.002, -4.369], [5.037, 2.905, -3.854], [3.778, 5.089, -3.853], [6.295, 0.727, -3.855], [0.001, 2.906, -3.854], [-1.257, 5.086, -3.852], [1.26, 0.725, -3.854], [2.521, 2.905, -3.857], [1.26, 5.087, -3.854], [3.779, 0.724, -3.856], [5.036, 2.907, -2.313], [3.777, 5.088, -2.313], [6.294, 0.727, -2.313], [0.0, 2.907, -2.313], [-1.259, 5.088, -2.313], [1.259, 0.727, -2.313], [2.518, 2.907, -2.313], [1.259, 5.088, -2.313], [3.777, 0.727, -2.313], [-1.259, 3.634, -1.799], [-2.518, 5.814, -1.799], [0.0, 1.454, -1.799], [1.259, 3.634, -1.799], [0.0, 5.814, -1.799], [2.518, 1.454, -1.799], [3.777, 3.634, -1.799], [2.518, 5.814, -1.799], [5.036, 1.454, -1.799], [-1.259, 3.634, -0.257], [-2.518, 5.814, -0.257], [0.0, 1.454, -0.257], [1.259, 3.634, -0.257], [0.0, 5.814, -0.257], [2.518, 1.454, -0.257], [3.777, 3.634, -0.257], [2.518, 5.814, -0.257], [5.036, 1.454, -0.257], [0.0, 4.361, 0.257], [-1.259, 6.541, 0.257], [1.259, 2.18, 0.257], [2.518, 4.361, 0.257], [1.259, 6.541, 0.257], [3.777, 2.18, 0.257], [5.036, 4.361, 0.257], [0.0, 0.0, 0.257], [-1.259, 2.18, 0.257], [0.0, 4.361, 1.799], [-1.259, 6.541, 1.799], [1.259, 2.18, 1.799], [2.518, 4.361, 1.799], [1.259, 6.541, 1.799], [3.777, 2.18, 1.799], [5.036, 4.361, 1.799], [0.0, 0.0, 1.799], [-1.259, 2.18, 1.799], [1.259, 5.088, 2.313], [3.777, 0.727, 2.313], [2.518, 2.907, 2.313], [3.777, 5.088, 2.313], [6.294, 0.727, 2.313], [5.036, 2.907, 2.313], [-1.259, 5.088, 2.313], [1.259, 0.727, 2.313], [0.0, 2.907, 2.313], [1.26, 5.085, 3.856], [3.778, 0.726, 3.856], [2.517, 2.903, 3.855], [3.778, 5.088, 3.853], [6.296, 0.722, 3.854], [5.038, 2.905, 3.855], [-1.256, 5.083, 3.856], [1.259, 0.727, 3.854], [-0.001, 2.906, 3.855], [0.001, 1.451, 4.364], [1.259, 3.631, 4.367], [2.52, 5.812, 4.369], [2.518, 1.449, 4.368], [0.001, 5.814, 4.369], [-2.515, 5.814, 4.366], [3.777, 3.633, 4.366], [-1.259, 3.631, 4.367], [5.038, 1.451, 4.368], [-0.002, 1.448, 5.906], [1.258, 3.631, 5.908], [2.52, 1.447, 5.908], [2.516, 5.81, 5.906], [-2.518, 5.811, 5.909], [3.776, 3.626, 5.909], [5.033, 1.448, 5.91], [-0.001, 5.812, 5.911], [-1.26, 3.63, 5.905], [1.26, 2.174, 6.42], [2.518, 4.358, 6.423], [-1.259, 6.536, 6.423], [-2.517, 4.356, 6.423], [-0.003, 4.358, 6.424], [7.549, -0.007, 6.424], [-1.26, 2.178, 6.424], [3.775, 2.174, 6.424], [5.037, -0.007, 6.421], [1.26, 2.176, 7.966], [2.52, 4.356, 7.968], [3.775, 6.537, 7.97], [6.294, 2.175, 7.97], [2.519, -0.004, 7.97], [-0.001, 4.358, 7.976], [5.036, 4.356, 7.969], [3.778, 2.176, 7.966], [1.26, 6.536, 7.968], [2.519, 2.902, 8.449], [1.258, 0.723, 8.455], [-1.261, 5.085, 8.455], [3.778, 5.082, 8.454], [1.262, 5.083, 8.454], [0.001, 2.902, 8.456], [3.778, 0.723, 8.453], [6.293, 0.723, 8.458], [5.035, 2.902, 8.452], [1.253, 0.732, 9.556], [2.518, 2.896, 9.55], [3.775, 5.082, 9.555], [3.774, 0.715, 9.553], [0.003, 2.898, 9.556], [-1.256, 5.086, 9.566], [1.272, 5.084, 9.56], [5.035, 2.904, 9.551], [6.295, 0.729, 9.56], [-1.62, 5.194, 12.006], [2.145, 5.194, 12.034], [2.156, 2.996, 12.17], [-1.628, 2.999, 12.185], [0.263, 1.899, 12.365], [4.041, 1.904, 12.442], [-3.511, 6.258, 12.432], [0.262, 6.26, 12.452], [0.262, 4.108, 13.308], [4.04, 4.128, 13.306], [2.144, 0.736, 13.47], [5.936, 0.736, 13.479], [-1.625, 5.133, 14.341], [2.152, 5.131, 14.368], [2.159, 2.954, 14.545], [-1.635, 2.96, 14.562], [0.262, 1.826, 14.724], [4.04, 1.817, 14.796], [0.261, 6.158, 14.949], [-3.51, 6.168, 14.938], [4.031, 3.872, 15.909], [0.267, 3.85, 15.902], [2.142, 1.058, 16.109], [5.934, 1.054, 16.111], [-1.623, 5.263, 16.682], [2.143, 5.265, 16.705], [-1.624, 3.114, 17.105], [2.146, 3.113, 17.109], [-3.513, 6.363, 17.246], [0.259, 6.366, 17.262], [0.261, 1.985, 17.68], [4.038, 1.994, 17.667], [4.037, 4.387, 18.398], [0.253, 4.375, 18.391], [2.143, 0.374, 18.632], [5.931, 0.38, 18.636], [-1.63, 2.768, 19.36], [2.147, 2.765, 19.363], [-1.634, 4.934, 19.777], [2.151, 4.933, 19.77], [0.258, 1.643, 19.932], [4.037, 1.643, 19.921], [-3.519, 6.035, 20.354], [0.26, 6.031, 20.311], [4.036, 3.698, 20.918], [0.257, 3.707, 20.915], [2.16, 0.892, 21.126], [5.911, 0.897, 21.128]]}, "structure_relaxed_in_r2scan": {"lattice_angstrom": [[7.553, 0.0, 0.0], [-3.777, 6.541, 0.0], [-3.521, 1.814, 39.362]], "species": ["Ni", "Ni", "Si", "Si", "Ni", "Ni", "Si", "Si", "Ni", "Ni", "Ni", "Ni", "Si", "Si", "Ni", "Ni", "Si", "Si", "Ni", "Ni", "H", "H", "H", "H", "H", "H", "H", "H", "H", "C", "C", "C", "C", "C", "C", "C", "C", "C", "C", "C", "C", "C", "C", "C", "C", "C", "C", "C", "C", "C", "C", "C", "C", "C", "C", "C", "C", "C", "C", "C", "C", "C", "C", "C", "C", "C", "C", "C", "C", "C", "C", "C", "C", "C", "C", "C", "C", "C", "C", "C", "C", "C", "C", "C", "C", "C", "C", "C", "C", "C", "C", "C", "C", "C", "C", "C", "C", "C", "C", "C", "C", "C", "C", "C", "C", "C", "C", "C", "C", "C", "C", "C", "C", "C", "C", "C", "C", "C", "C", "C", "C", "C", "C", "C", "C", "C", "C", "C", "C", "C", "C", "C", "C", "C", "C", "C", "C", "C", "C", "C", "C", "C", "C", "C", "C", "C", "C", "C", "C", "C", "C", "C", "C", "C", "C", "C", "C", "C", "C", "C", "C", "C", "C", "C", "C", "C", "C", "C", "C", "C", "C", "C", "C", "C", "C", "C", "C", "C", "C", "C", "C", "C", "C", "C", "C", "C", "C", "C", "C", "C", "C", "C", "C", "C", "C", "C", "C", "C", "C", "C", "C", "C", "C", "C", "C", "C", "C", "C", "C", "H", "H", "H", "H", "H", "H", "H", "H", "H", "Ni", "Ni", "Si", "Si", "Ni", "Ni", "Si", "Si", "Ni", "Ni", "Ni", "Ni", "Si", "Si", "Ni", "Ni", "Si", "Si", "Ni", "Ni", "Ni", "Ni", "Ni", "Ni", "Ni", "Ni", "Si", "Si", "Si", "Si", "Ni", "Ni", "Ni", "Ni", "Ni", "Ni", "Ni", "Ni", "Si", "Si", "Si", "Si", "Ni", "Ni", "Ni", "Ni", "Ni", "Ni"], "cartesian_positions_angstrom": [[-1.87, 3.364, -17.142], [1.904, 3.363, -17.142], [5.68, 1.166, -16.946], [1.904, 1.166, -16.944], [3.786, 0.012, -16.725], [0.009, 0.017, -16.712], [3.799, 4.389, -16.566], [0.023, 4.385, -16.547], [3.803, 2.253, -15.648], [0.027, 2.253, -15.637], [-1.862, 5.406, -15.453], [1.911, 5.405, -15.452], [-1.864, 3.258, -14.661], [1.912, 3.258, -14.659], [5.7, 1.085, -14.576], [1.926, 1.084, -14.574], [0.033, 6.546, -14.411], [-3.745, 6.551, -14.402], [3.803, 4.34, -14.22], [0.025, 4.338, -14.196], [-0.001, 4.36, -11.626], [-2.524, 4.363, -11.619], [3.774, 2.182, -11.616], [1.26, 2.178, -11.618], [2.521, 4.365, -11.62], [2.511, 0.004, -11.61], [-1.261, 2.177, -11.615], [-0.001, 0.002, -11.611], [5.038, 0.003, -11.616], [-0.001, 4.361, -10.512], [1.258, 2.181, -10.515], [-2.521, 4.362, -10.513], [3.775, 2.181, -10.514], [2.518, 4.362, -10.514], [2.516, 0.001, -10.508], [-1.26, 2.18, -10.513], [-0.002, 0.001, -10.509], [5.035, 0.001, -10.514], [-1.261, 5.087, -10.029], [1.259, 5.089, -10.029], [5.034, 2.908, -10.027], [3.775, 5.088, -10.025], [6.293, 0.727, -10.024], [3.776, 0.728, -10.026], [2.516, 2.908, -10.028], [-0.001, 2.907, -10.029], [1.256, 0.729, -10.024], [-1.259, 5.09, -8.478], [6.293, 0.73, -8.478], [5.034, 2.907, -8.478], [3.774, 5.088, -8.477], [3.773, 0.728, -8.478], [1.257, 5.086, -8.478], [2.517, 2.908, -8.479], [-0.002, 2.909, -8.479], [1.26, 0.727, -8.478], [0.0, 1.454, -7.965], [1.258, 3.633, -7.966], [-1.261, 3.636, -7.965], [2.516, 1.456, -7.963], [0.0, 5.816, -7.965], [2.515, 5.816, -7.966], [3.776, 3.634, -7.965], [-2.52, 5.814, -7.965], [5.033, 1.453, -7.964], [2.517, 1.454, -6.422], [1.258, 3.635, -6.423], [-0.0, 1.454, -6.423], [3.776, 3.635, -6.423], [2.517, 5.814, -6.423], [-0.001, 5.815, -6.423], [-1.26, 3.635, -6.423], [5.034, 1.454, -6.423], [-2.519, 5.815, -6.423], [-0.001, 4.361, -5.909], [2.517, 4.361, -5.908], [1.258, 2.181, -5.909], [3.775, 2.182, -5.909], [-2.518, 4.362, -5.909], [-1.26, 6.541, -5.908], [7.552, 0.001, -5.909], [5.035, 0.0, -5.909], [6.293, 2.181, -5.91], [3.776, 2.18, -4.368], [6.294, 2.181, -4.369], [-0.001, 0.0, -4.368], [2.517, 4.362, -4.367], [1.259, 2.181, -4.368], [-0.0, 4.361, -4.368], [2.517, 0.001, -4.367], [5.035, 4.361, -4.367], [5.036, -0.0, -4.368], [5.035, 2.906, -3.854], [3.776, 5.088, -3.854], [6.294, 0.728, -3.854], [0.0, 2.907, -3.854], [-1.259, 5.088, -3.854], [1.258, 0.727, -3.854], [2.517, 2.908, -3.854], [1.258, 5.088, -3.853], [3.777, 0.726, -3.854], [5.036, 2.907, -2.313], [3.777, 5.088, -2.313], [6.294, 0.727, -2.313], [0.0, 2.907, -2.313], [-1.259, 5.088, -2.313], [1.259, 0.727, -2.313], [2.518, 2.907, -2.313], [1.259, 5.088, -2.313], [3.777, 0.727, -2.313], [-1.259, 3.634, -1.799], [-2.518, 5.814, -1.799], [0.0, 1.454, -1.799], [1.259, 3.634, -1.799], [0.0, 5.814, -1.799], [2.518, 1.454, -1.799], [3.777, 3.634, -1.799], [2.518, 5.814, -1.799], [5.036, 1.454, -1.799], [-1.259, 3.634, -0.257], [-2.518, 5.814, -0.257], [0.0, 1.454, -0.257], [1.259, 3.634, -0.257], [0.0, 5.814, -0.257], [2.518, 1.454, -0.257], [3.777, 3.634, -0.257], [2.518, 5.814, -0.257], [5.036, 1.454, -0.257], [0.0, 4.361, 0.257], [-1.259, 6.541, 0.257], [1.259, 2.18, 0.257], [2.518, 4.361, 0.257], [1.259, 6.541, 0.257], [3.777, 2.18, 0.257], [5.036, 4.361, 0.257], [0.0, 0.0, 0.257], [-1.259, 2.18, 0.257], [0.0, 4.361, 1.799], [-1.259, 6.541, 1.799], [1.259, 2.18, 1.799], [2.518, 4.361, 1.799], [1.259, 6.541, 1.799], [3.777, 2.18, 1.799], [5.036, 4.361, 1.799], [0.0, 0.0, 1.799], [-1.259, 2.18, 1.799], [1.259, 5.088, 2.313], [3.777, 0.727, 2.313], [2.518, 2.907, 2.313], [3.777, 5.088, 2.313], [6.294, 0.727, 2.313], [5.036, 2.907, 2.313], [-1.259, 5.088, 2.313], [1.259, 0.727, 2.313], [0.0, 2.907, 2.313], [1.259, 5.086, 3.854], [3.776, 0.727, 3.854], [2.516, 2.907, 3.854], [3.777, 5.088, 3.853], [6.295, 0.727, 3.853], [5.036, 2.908, 3.854], [-1.26, 5.086, 3.854], [1.258, 0.727, 3.853], [-0.0, 2.907, 3.854], [0.0, 1.453, 4.367], [1.258, 3.633, 4.367], [2.518, 5.814, 4.366], [2.517, 1.453, 4.368], [-0.001, 5.814, 4.366], [-2.518, 5.815, 4.368], [3.776, 3.634, 4.367], [-1.258, 3.634, 4.368], [5.036, 1.453, 4.366], [-0.0, 1.454, 5.908], [1.257, 3.635, 5.909], [2.518, 1.451, 5.909], [2.516, 5.813, 5.907], [-2.519, 5.815, 5.91], [3.777, 3.634, 5.91], [5.034, 1.452, 5.907], [0.002, 5.815, 5.908], [-1.258, 3.632, 5.909], [1.259, 2.181, 6.42], [2.517, 4.361, 6.421], [-1.258, 6.538, 6.422], [-2.516, 4.361, 6.422], [-0.002, 4.363, 6.423], [7.55, -0.001, 6.422], [-1.26, 2.178, 6.422], [3.776, 2.18, 6.421], [5.036, -0.001, 6.423], [1.258, 2.179, 7.968], [2.518, 4.36, 7.969], [3.777, 6.541, 7.97], [6.295, 2.18, 7.969], [2.516, 0.001, 7.972], [-0.0, 4.359, 7.975], [5.034, 4.36, 7.97], [3.775, 2.18, 7.966], [1.259, 6.541, 7.972], [2.516, 2.906, 8.452], [1.258, 0.727, 8.46], [-1.261, 5.088, 8.453], [3.775, 5.087, 8.454], [1.26, 5.087, 8.456], [0.001, 2.906, 8.46], [3.776, 0.727, 8.456], [6.294, 0.727, 8.456], [5.034, 2.906, 8.45], [1.256, 0.73, 9.562], [2.521, 2.906, 9.554], [3.775, 5.085, 9.558], [3.777, 0.73, 9.558], [0.004, 2.901, 9.562], [-1.262, 5.091, 9.568], [1.264, 5.086, 9.565], [5.028, 2.903, 9.552], [6.294, 0.73, 9.558], [-1.631, 5.174, 12.061], [2.136, 5.173, 12.076], [2.136, 2.964, 12.274], [-1.643, 2.966, 12.291], [0.242, 1.883, 12.407], [4.019, 1.886, 12.456], [-3.522, 6.251, 12.518], [0.254, 6.252, 12.535], [0.252, 4.097, 13.317], [4.031, 4.11, 13.314], [2.135, 0.719, 13.498], [5.921, 0.721, 13.504], [-1.634, 5.127, 14.411], [2.145, 5.124, 14.422], [2.164, 2.954, 14.583], [-1.625, 2.958, 14.597], [0.263, 1.807, 14.782], [4.04, 1.8, 14.829], [0.261, 6.142, 15.005], [-3.515, 6.151, 14.999], [4.048, 3.822, 15.978], [0.279, 3.805, 15.974], [2.142, 1.121, 16.208], [5.936, 1.118, 16.209], [-1.61, 5.288, 16.709], [2.159, 5.289, 16.717], [-1.615, 3.161, 17.212], [2.157, 3.16, 17.215], [-3.504, 6.401, 17.301], [0.271, 6.404, 17.308], [0.271, 2.009, 17.794], [4.048, 2.014, 17.782], [4.044, 4.458, 18.49], [0.266, 4.454, 18.487], [2.155, 0.32, 18.734], [5.935, 0.322, 18.736], [-1.624, 2.766, 19.428], [2.152, 2.766, 19.43], [-1.627, 4.915, 19.92], [2.154, 4.915, 19.919], [0.264, 1.618, 20.011], [4.041, 1.617, 20.0], [-3.516, 6.032, 20.518], [0.26, 6.031, 20.502], [4.05, 3.654, 21.011], [0.272, 3.659, 21.011], [2.153, 0.97, 21.248], [5.919, 0.971, 21.248]]}}, {"contact_face": "(001)", "contact_strains_percent": [6.3, -5.7], "area_angstrom2": 54.9, "formula": "C200H20Ni54Si30", "electron_barrier_eV": 4.81, "hole_barrier_eV": 0.49, "interface_energy_J_per_m2": 1.19, "rough_electron_barriers_at_the_semiconductors_upper_and_lower_faces_from_the_field_in_its_middle_eV": [4.88, 4.74], "k_mesh": [6, 4, 1], "largest_force_eV_per_angstrom": 0.221, "relaxation_settled": true, "thickest_mixed_layer_angstrom": 0.0, "contact_atoms": 84, "contact_atoms_over_3.6_angstrom_from_the_semiconductors": 84, "structure_from_the_learned_potential": {"lattice_angstrom": [[-5.035, 0.0, 0.0], [-1.259, -10.902, 0.0], [-2.851, -3.286, 41.723]], "species": ["Ni", "Ni", "Ni", "Ni", "Ni", "Ni", "Si", "Si", "Si", "Ni", "Ni", "Ni", "Ni", "Ni", "Ni", "Si", "Si", "Si", "H", "H", "H", "H", "H", "H", "H", "H", "H", "H", "C", "C", "C", "C", "C", "C", "C", "C", "C", "C", "C", "C", "C", "C", "C", "C", "C", "C", "C", "C", "C", "C", "C", "C", "C", "C", "C", "C", "C", "C", "C", "C", "C", "C", "C", "C", "C", "C", "C", "C", "C", "C", "C", "C", "C", "C", "C", "C", "C", "C", "C", "C", "C", "C", "C", "C", "C", "C", "C", "C", "C", "C", "C", "C", "C", "C", "C", "C", "C", "C", "C", "C", "C", "C", "C", "C", "C", "C", "C", "C", "C", "C", "C", "C", "C", "C", "C", "C", "C", "C", "C", "C", "C", "C", "C", "C", "C", "C", "C", "C", "C", "C", "C", "C", "C", "C", "C", "C", "C", "C", "C", "C", "C", "C", "C", "C", "C", "C", "C", "C", "C", "C", "C", "C", "C", "C", "C", "C", "C", "C", "C", "C", "C", "C", "C", "C", "C", "C", "C", "C", "C", "C", "C", "C", "C", "C", "C", "C", "C", "C", "C", "C", "C", "C", "C", "C", "C", "C", "C", "C", "C", "C", "C", "C", "C", "C", "C", "C", "C", "C", "C", "C", "C", "C", "C", "C", "C", "C", "C", "C", "C", "C", "C", "C", "C", "C", "C", "C", "C", "C", "C", "C", "C", "C", "C", "C", "C", "C", "C", "C", "H", "H", "H", "H", "H", "H", "H", "H", "H", "H", "Si", "Si", "Si", "Ni", "Ni", "Ni", "Ni", "Ni", "Ni", "Si", "Si", "Si", "Ni", "Ni", "Ni", "Ni", "Ni", "Ni", "Si", "Si", "Si", "Ni", "Ni", "Ni", "Ni", "Ni", "Ni", "Si", "Si", "Si", "Ni", "Ni", "Ni", "Ni", "Ni", "Ni", "Si", "Si", "Si", "Ni", "Ni", "Ni", "Ni", "Ni", "Ni", "Si", "Si", "Si", "Ni", "Ni", "Ni", "Ni", "Ni", "Ni", "Si", "Si", "Si", "Ni", "Ni", "Ni", "Ni", "Ni", "Ni", "Si", "Si", "Si"], "cartesian_positions_angstrom": [[-3.577, -4.668, -16.863], [-4.029, -8.31, -16.859], [-3.214, -1.058, -16.862], [-1.052, -4.698, -16.483], [-1.511, -8.368, -16.478], [-0.695, -1.111, -16.473], [-2.0, -2.811, -15.572], [-2.786, -10.065, -15.549], [-2.319, -6.404, -15.548], [-4.694, -6.386, -15.287], [-5.141, -10.043, -15.284], [-4.352, -2.811, -15.278], [-3.195, -8.163, -14.459], [-2.393, -0.925, -14.456], [-2.819, -4.552, -14.415], [-0.729, -8.127, -14.296], [0.079, -0.882, -14.294], [-0.403, -4.533, -14.247], [-3.78, -6.538, -11.614], [-3.771, -10.906, -11.613], [-3.769, -2.183, -11.61], [-1.26, -2.18, -11.606], [0.006, 0.002, -11.61], [-1.255, -6.537, -11.613], [-5.032, -8.718, -11.608], [-2.514, -8.711, -11.611], [-2.522, -4.364, -11.611], [-5.031, -4.361, -11.604], [-3.777, -6.538, -10.512], [-3.775, -2.179, -10.509], [-3.774, -10.899, -10.51], [-1.258, -2.183, -10.506], [-1.259, -6.538, -10.511], [-5.036, -8.718, -10.508], [-1.258, -10.898, -10.508], [-2.517, -8.719, -10.51], [-2.52, -4.364, -10.507], [-5.034, -4.362, -10.503], [-5.033, -10.173, -10.024], [-5.034, -1.452, -10.024], [-2.518, -5.818, -10.022], [-1.259, -3.637, -10.021], [-5.035, -5.816, -10.022], [-1.26, -7.99, -10.022], [-2.516, -1.451, -10.024], [-2.517, -10.173, -10.024], [-3.776, -7.991, -10.021], [-3.776, -3.633, -10.023], [-5.037, -10.177, -8.478], [-5.036, -1.451, -8.48], [-2.518, -5.81, -8.48], [-1.259, -7.993, -8.476], [-2.518, -1.453, -8.478], [-1.258, -3.634, -8.477], [-5.039, -5.815, -8.477], [-2.52, -10.178, -8.48], [-3.775, -7.994, -8.477], [-3.777, -3.635, -8.477], [-3.777, -9.449, -7.965], [-1.259, -0.727, -7.965], [-1.262, -9.448, -7.969], [-5.035, -7.267, -7.965], [-5.036, -2.904, -7.963], [-2.517, -7.263, -7.966], [-2.517, -2.908, -7.964], [-3.777, -0.728, -7.964], [-3.779, -5.09, -7.966], [-1.261, -5.087, -7.965], [-1.26, -0.729, -6.424], [-5.036, -7.269, -6.424], [-1.259, -9.449, -6.427], [-3.772, -9.449, -6.423], [-5.034, -2.906, -6.42], [-2.517, -7.266, -6.423], [-2.518, -2.905, -6.422], [-1.256, -5.089, -6.424], [-3.774, -0.727, -6.42], [-3.778, -5.087, -6.423], [-5.034, -8.725, -5.913], [-2.516, -4.361, -5.913], [-0.002, -0.0, -5.91], [-1.258, -2.181, -5.909], [-2.515, -8.72, -5.911], [-5.035, -4.361, -5.909], [-3.778, -6.54, -5.909], [-3.776, -2.181, -5.907], [-3.773, -10.901, -5.906], [-1.258, -6.542, -5.908], [-5.037, -8.723, -4.373], [-2.513, -4.362, -4.372], [-1.261, -10.9, -4.37], [-5.032, -4.362, -4.371], [-1.258, -2.18, -4.37], [-2.519, -8.724, -4.372], [-3.776, -6.542, -4.369], [-3.774, -10.904, -4.368], [-3.772, -2.182, -4.369], [-1.256, -6.542, -4.37], [-5.032, -1.454, -3.855], [-2.517, -1.454, -3.853], [-5.033, -10.177, -3.856], [-1.261, -7.996, -3.856], [-2.52, -10.175, -3.853], [-3.777, -7.997, -3.854], [-5.035, -5.814, -3.854], [-2.514, -5.817, -3.854], [-3.774, -3.636, -3.856], [-1.253, -3.635, -3.854], [-5.036, -1.454, -2.313], [-2.518, -1.454, -2.313], [-5.036, -10.175, -2.313], [-1.259, -7.995, -2.313], [-2.518, -10.175, -2.313], [-3.777, -7.995, -2.313], [-5.036, -5.814, -2.313], [-2.518, -5.814, -2.313], [-3.777, -3.634, -2.313], [-1.259, -3.634, -2.313], [-3.777, -0.727, -1.799], [-1.259, -0.727, -1.799], [-3.777, -9.448, -1.799], [-5.036, -7.268, -1.799], [-1.259, -9.448, -1.799], [-2.518, -7.268, -1.799], [-3.777, -5.088, -1.799], [-1.259, -5.088, -1.799], [-2.518, -2.907, -1.799], [-5.036, -2.907, -1.799], [-3.777, -0.727, -0.257], [-1.259, -0.727, -0.257], [-3.777, -9.448, -0.257], [-5.036, -7.268, -0.257], [-1.259, -9.448, -0.257], [-2.518, -7.268, -0.257], [-3.777, -5.088, -0.257], [-1.259, -5.088, -0.257], [-2.518, -2.907, -0.257], [-5.036, -2.907, -0.257], [-3.777, -10.902, 0.257], [-1.259, -10.902, 0.257], [-2.518, -8.722, 0.257], [-3.777, -6.541, 0.257], [-5.036, -8.722, 0.257], [-1.259, -6.541, 0.257], [-2.518, -4.361, 0.257], [-5.036, -4.361, 0.257], [-1.259, -2.18, 0.257], [-3.777, -2.18, 0.257], [-3.777, -10.902, 1.799], [-1.259, -10.902, 1.799], [-2.518, -8.722, 1.799], [-3.777, -6.541, 1.799], [-5.036, -8.722, 1.799], [-1.259, -6.541, 1.799], [-2.518, -4.361, 1.799], [-5.036, -4.361, 1.799], [-1.259, -2.18, 1.799], [-3.777, -2.18, 1.799], [-2.518, -10.175, 2.313], [-5.036, -10.175, 2.313], [-1.259, -7.995, 2.313], [-2.518, -5.814, 2.313], [-3.777, -7.995, 2.313], [-5.036, -5.814, 2.313], [-1.259, -3.634, 2.313], [-3.777, -3.634, 2.313], [-5.036, -1.454, 2.313], [-2.518, -1.454, 2.313], [-2.519, -10.176, 3.854], [-5.037, -10.174, 3.854], [-1.26, -7.996, 3.854], [-2.519, -5.816, 3.855], [-3.775, -7.995, 3.853], [-5.033, -5.817, 3.854], [-1.26, -3.637, 3.854], [-3.777, -3.634, 3.855], [-5.037, -1.455, 3.855], [-2.518, -1.455, 3.854], [-2.517, -7.269, 4.367], [-5.035, -7.271, 4.366], [-3.778, -0.726, 4.363], [-1.258, -5.091, 4.364], [-3.777, -9.448, 4.366], [-2.517, -2.908, 4.366], [-1.261, -9.449, 4.366], [-5.037, -2.909, 4.366], [-1.26, -0.727, 4.366], [-3.776, -5.088, 4.365], [-2.516, -7.27, 5.907], [-5.034, -7.271, 5.907], [-2.517, -2.91, 5.906], [-3.777, -9.451, 5.905], [-1.261, -5.09, 5.904], [-1.261, -0.728, 5.905], [-3.78, -5.088, 5.905], [-1.257, -9.451, 5.905], [-5.038, -2.908, 5.905], [-3.78, -0.73, 5.902], [-5.038, -4.361, 6.418], [-2.52, -4.363, 6.416], [-1.26, -2.18, 6.419], [-3.776, -2.183, 6.416], [-1.261, -10.905, 6.417], [-1.257, -6.543, 6.42], [-5.035, -8.725, 6.418], [-2.521, -0.003, 6.415], [-2.516, -8.726, 6.416], [-3.776, -6.542, 6.418], [-5.038, -4.363, 7.963], [-2.519, -4.364, 7.963], [-3.781, -2.181, 7.963], [-1.262, -10.903, 7.964], [-1.264, -2.179, 7.965], [-1.261, -6.543, 7.967], [-5.039, -8.719, 7.963], [-3.78, -10.901, 7.962], [-2.521, -8.721, 7.963], [-3.78, -6.546, 7.964], [-2.52, -10.174, 8.446], [-3.778, -3.636, 8.443], [-3.78, -7.999, 8.448], [-2.523, -1.453, 8.449], [-5.037, -5.816, 8.445], [-2.522, -5.817, 8.447], [-1.261, -3.633, 8.446], [-5.04, -1.454, 8.447], [-5.039, -10.173, 8.438], [-1.262, -7.997, 8.448], [-3.779, -8.002, 9.549], [-3.776, -3.628, 9.544], [-2.525, -1.456, 9.55], [-5.034, -5.819, 9.546], [-5.041, -1.452, 9.547], [-2.516, -10.173, 9.549], [-2.523, -5.824, 9.551], [-1.257, -3.629, 9.548], [-5.038, -10.17, 9.539], [-1.261, -7.996, 9.55], [-4.754, -6.19, 12.211], [-5.154, -9.802, 12.216], [-4.398, -2.574, 12.266], [-2.323, -6.168, 12.377], [-2.705, -9.776, 12.385], [-1.914, -2.528, 12.42], [-5.83, -7.914, 13.237], [-4.968, -0.632, 13.237], [-5.467, -4.32, 13.239], [-2.795, -4.296, 13.496], [-3.15, -7.913, 13.522], [-2.28, -0.624, 13.52], [-4.448, -9.615, 14.426], [-4.06, -6.0, 14.43], [-3.582, -2.322, 14.428], [-1.065, -2.384, 14.813], [-1.537, -6.039, 14.814], [-1.924, -9.655, 14.82], [-5.161, -4.287, 15.6], [-5.568, -7.91, 15.602], [-4.713, -0.639, 15.606], [-2.753, -4.183, 15.84], [-3.174, -7.82, 15.861], [-2.31, -0.54, 15.857], [-4.357, -2.538, 16.811], [-4.778, -6.168, 16.824], [-5.184, -9.794, 16.82], [-1.979, -2.435, 17.044], [-2.402, -6.064, 17.053], [-2.806, -9.698, 17.06], [-1.009, -4.345, 17.853], [-1.423, -7.976, 17.856], [-0.581, -0.715, 17.854], [-3.523, -4.35, 18.323], [-3.941, -7.985, 18.33], [-3.1, -0.718, 18.321], [-4.501, -2.44, 19.116], [-4.924, -6.073, 19.119], [-5.343, -9.711, 19.118], [-1.843, -2.533, 19.365], [-2.261, -6.163, 19.367], [-2.678, -9.803, 19.369], [-5.292, -4.189, 20.311], [-5.711, -7.827, 20.31], [-4.868, -0.56, 20.315], [-2.627, -4.282, 20.562], [-3.043, -7.917, 20.556], [-2.207, -0.652, 20.56], [-3.608, -2.372, 21.359], [-4.03, -6.005, 21.349], [-4.445, -9.641, 21.35], [-1.088, -2.373, 21.825], [-1.512, -6.012, 21.823], [-1.922, -9.648, 21.823], [-5.157, -4.29, 22.622], [-5.568, -7.927, 22.617], [-4.719, -0.655, 22.632], [-2.781, -4.193, 22.865], [-3.194, -7.828, 22.849], [-2.345, -0.549, 22.862], [-4.394, -2.548, 23.832], [-4.806, -6.175, 23.811], [-5.205, -9.803, 23.831], [-1.981, -2.443, 24.072], [-2.408, -6.086, 24.074], [-2.798, -9.704, 24.075]]}, "structure_relaxed_in_r2scan": {"lattice_angstrom": [[-5.035, 0.0, 0.0], [-1.259, -10.902, 0.0], [-2.801, -3.265, 41.86]], "species": ["Ni", "Ni", "Ni", "Ni", "Ni", "Ni", "Si", "Si", "Si", "Ni", "Ni", "Ni", "Ni", "Ni", "Ni", "Si", "Si", "Si", "H", "H", "H", "H", "H", "H", "H", "H", "H", "H", "C", "C", "C", "C", "C", "C", "C", "C", "C", "C", "C", "C", "C", "C", "C", "C", "C", "C", "C", "C", "C", "C", "C", "C", "C", "C", "C", "C", "C", "C", "C", "C", "C", "C", "C", "C", "C", "C", "C", "C", "C", "C", "C", "C", "C", "C", "C", "C", "C", "C", "C", "C", "C", "C", "C", "C", "C", "C", "C", "C", "C", "C", "C", "C", "C", "C", "C", "C", "C", "C", "C", "C", "C", "C", "C", "C", "C", "C", "C", "C", "C", "C", "C", "C", "C", "C", "C", "C", "C", "C", "C", "C", "C", "C", "C", "C", "C", "C", "C", "C", "C", "C", "C", "C", "C", "C", "C", "C", "C", "C", "C", "C", "C", "C", "C", "C", "C", "C", "C", "C", "C", "C", "C", "C", "C", "C", "C", "C", "C", "C", "C", "C", "C", "C", "C", "C", "C", "C", "C", "C", "C", "C", "C", "C", "C", "C", "C", "C", "C", "C", "C", "C", "C", "C", "C", "C", "C", "C", "C", "C", "C", "C", "C", "C", "C", "C", "C", "C", "C", "C", "C", "C", "C", "C", "C", "C", "C", "C", "C", "C", "C", "C", "C", "C", "C", "C", "C", "C", "C", "C", "C", "C", "C", "C", "C", "C", "C", "C", "C", "C", "H", "H", "H", "H", "H", "H", "H", "H", "H", "H", "Si", "Si", "Si", "Ni", "Ni", "Ni", "Ni", "Ni", "Ni", "Si", "Si", "Si", "Ni", "Ni", "Ni", "Ni", "Ni", "Ni", "Si", "Si", "Si", "Ni", "Ni", "Ni", "Ni", "Ni", "Ni", "Si", "Si", "Si", "Ni", "Ni", "Ni", "Ni", "Ni", "Ni", "Si", "Si", "Si", "Ni", "Ni", "Ni", "Ni", "Ni", "Ni", "Si", "Si", "Si", "Ni", "Ni", "Ni", "Ni", "Ni", "Ni", "Si", "Si", "Si", "Ni", "Ni", "Ni", "Ni", "Ni", "Ni", "Si", "Si", "Si"], "cartesian_positions_angstrom": [[-3.592, -4.661, -17.021], [-4.032, -8.302, -17.016], [-3.21, -1.045, -17.017], [-1.062, -4.68, -16.479], [-1.509, -8.344, -16.488], [-0.682, -1.077, -16.478], [-2.058, -2.797, -15.721], [-2.859, -10.063, -15.7], [-2.397, -6.413, -15.695], [-4.692, -6.382, -15.384], [-5.143, -10.031, -15.379], [-4.34, -2.794, -15.373], [-3.213, -8.192, -14.58], [-2.402, -0.943, -14.576], [-2.813, -4.568, -14.561], [-0.671, -8.121, -14.355], [0.158, -0.88, -14.348], [-0.308, -4.527, -14.311], [-3.779, -6.541, -11.614], [-3.763, -10.897, -11.619], [-3.774, -2.175, -11.612], [-1.252, -2.179, -11.613], [0.005, 0.004, -11.614], [-1.261, -6.549, -11.61], [-5.033, -8.725, -11.615], [-2.512, -8.716, -11.622], [-2.523, -4.365, -11.617], [-5.033, -4.356, -11.605], [-3.777, -6.544, -10.512], [-3.774, -2.176, -10.51], [-3.771, -10.899, -10.516], [-1.255, -2.18, -10.509], [-1.262, -6.545, -10.508], [-5.034, -8.723, -10.513], [-1.256, -10.896, -10.512], [-2.518, -8.719, -10.516], [-2.52, -4.363, -10.512], [-5.034, -4.359, -10.503], [-5.03, -10.175, -10.023], [-5.034, -1.449, -10.026], [-2.52, -5.817, -10.026], [-1.261, -3.635, -10.027], [-5.036, -5.817, -10.026], [-1.258, -7.999, -10.024], [-2.513, -1.449, -10.026], [-2.516, -10.172, -10.024], [-3.777, -7.996, -10.024], [-3.776, -3.63, -10.025], [-5.037, -10.174, -8.476], [-5.034, -1.454, -8.478], [-2.515, -5.813, -8.477], [-1.258, -7.994, -8.476], [-2.519, -1.451, -8.477], [-1.257, -3.634, -8.479], [-5.034, -5.817, -8.479], [-2.519, -10.174, -8.478], [-3.775, -7.99, -8.473], [-3.774, -3.632, -8.48], [-3.778, -9.446, -7.965], [-1.258, -0.728, -7.968], [-1.262, -9.446, -7.965], [-5.037, -7.267, -7.963], [-5.034, -2.907, -7.966], [-2.515, -7.266, -7.962], [-2.516, -2.906, -7.968], [-3.779, -0.726, -7.965], [-3.777, -5.087, -7.97], [-1.256, -5.088, -7.968], [-1.263, -0.73, -6.424], [-5.035, -7.266, -6.418], [-1.263, -9.447, -6.422], [-3.78, -9.449, -6.423], [-5.03, -2.904, -6.421], [-2.52, -7.264, -6.417], [-2.516, -2.907, -6.422], [-1.252, -5.084, -6.422], [-3.779, -0.726, -6.42], [-3.769, -5.088, -6.425], [-5.038, -8.722, -5.909], [-2.514, -4.361, -5.908], [-0.006, 0.001, -5.912], [-1.257, -2.182, -5.908], [-2.524, -8.72, -5.908], [-5.027, -4.36, -5.911], [-3.778, -6.538, -5.902], [-3.772, -2.178, -5.906], [-3.778, -10.902, -5.905], [-1.26, -6.537, -5.909], [-5.04, -8.721, -4.371], [-2.513, -4.359, -4.37], [-1.261, -10.905, -4.374], [-5.032, -4.361, -4.373], [-1.257, -2.18, -4.371], [-2.523, -8.722, -4.37], [-3.775, -6.539, -4.364], [-3.778, -10.898, -4.367], [-3.772, -2.182, -4.369], [-1.257, -6.542, -4.371], [-5.033, -1.456, -3.855], [-2.515, -1.45, -3.857], [-5.041, -10.175, -3.855], [-1.264, -7.996, -3.855], [-2.517, -10.175, -3.855], [-3.782, -7.994, -3.854], [-5.037, -5.813, -3.856], [-2.514, -5.812, -3.855], [-3.774, -3.635, -3.856], [-1.254, -3.632, -3.856], [-5.036, -1.454, -2.313], [-2.518, -1.454, -2.313], [-5.036, -10.175, -2.313], [-1.259, -7.995, -2.313], [-2.518, -10.175, -2.313], [-3.777, -7.995, -2.313], [-5.036, -5.814, -2.313], [-2.518, -5.814, -2.313], [-3.777, -3.634, -2.313], [-1.259, -3.634, -2.313], [-3.777, -0.727, -1.799], [-1.259, -0.727, -1.799], [-3.777, -9.448, -1.799], [-5.036, -7.268, -1.799], [-1.259, -9.448, -1.799], [-2.518, -7.268, -1.799], [-3.777, -5.088, -1.799], [-1.259, -5.088, -1.799], [-2.518, -2.907, -1.799], [-5.036, -2.907, -1.799], [-3.777, -0.727, -0.257], [-1.259, -0.727, -0.257], [-3.777, -9.448, -0.257], [-5.036, -7.268, -0.257], [-1.259, -9.448, -0.257], [-2.518, -7.268, -0.257], [-3.777, -5.088, -0.257], [-1.259, -5.088, -0.257], [-2.518, -2.907, -0.257], [-5.036, -2.907, -0.257], [-3.777, -10.902, 0.257], [-1.259, -10.902, 0.257], [-2.518, -8.722, 0.257], [-3.777, -6.541, 0.257], [-5.036, -8.722, 0.257], [-1.259, -6.541, 0.257], [-2.518, -4.361, 0.257], [-5.036, -4.361, 0.257], [-1.259, -2.18, 0.257], [-3.777, -2.18, 0.257], [-3.777, -10.902, 1.799], [-1.259, -10.902, 1.799], [-2.518, -8.722, 1.799], [-3.777, -6.541, 1.799], [-5.036, -8.722, 1.799], [-1.259, -6.541, 1.799], [-2.518, -4.361, 1.799], [-5.036, -4.361, 1.799], [-1.259, -2.18, 1.799], [-3.777, -2.18, 1.799], [-2.518, -10.175, 2.313], [-5.036, -10.175, 2.313], [-1.259, -7.995, 2.313], [-2.518, -5.814, 2.313], [-3.777, -7.995, 2.313], [-5.036, -5.814, 2.313], [-1.259, -3.634, 2.313], [-3.777, -3.634, 2.313], [-5.036, -1.454, 2.313], [-2.518, -1.454, 2.313], [-2.516, -10.177, 3.856], [-5.037, -10.176, 3.855], [-1.258, -7.998, 3.854], [-2.515, -5.817, 3.855], [-3.773, -7.998, 3.853], [-5.032, -5.816, 3.855], [-1.259, -3.636, 3.854], [-3.778, -3.638, 3.857], [-5.034, -1.456, 3.853], [-2.517, -1.456, 3.854], [-2.516, -7.27, 4.369], [-5.034, -7.271, 4.367], [-3.776, -0.728, 4.37], [-1.257, -5.09, 4.37], [-3.777, -9.451, 4.368], [-2.519, -2.91, 4.366], [-1.259, -9.45, 4.371], [-5.036, -2.91, 4.369], [-1.259, -0.728, 4.368], [-3.774, -5.091, 4.37], [-2.517, -7.271, 5.907], [-5.035, -7.272, 5.908], [-2.519, -2.909, 5.907], [-3.778, -9.45, 5.908], [-1.26, -5.093, 5.909], [-1.261, -0.731, 5.907], [-3.778, -5.09, 5.909], [-1.257, -9.45, 5.911], [-5.038, -2.91, 5.908], [-3.779, -0.728, 5.908], [-5.038, -4.363, 6.42], [-2.519, -4.363, 6.42], [-1.261, -2.183, 6.42], [-3.779, -2.182, 6.417], [-1.263, -10.904, 6.42], [-1.259, -6.546, 6.422], [-5.035, -8.723, 6.422], [-2.519, -0.002, 6.42], [-2.519, -8.725, 6.42], [-3.777, -6.544, 6.417], [-5.04, -4.364, 7.969], [-2.524, -4.361, 7.969], [-3.781, -2.179, 7.967], [-1.262, -10.9, 7.969], [-1.262, -2.179, 7.968], [-1.265, -6.544, 7.97], [-5.041, -8.722, 7.971], [-3.781, -10.898, 7.969], [-2.521, -8.724, 7.971], [-3.782, -6.544, 7.967], [-2.521, -10.176, 8.457], [-3.783, -3.632, 8.451], [-3.782, -7.997, 8.455], [-2.521, -1.452, 8.451], [-5.04, -5.818, 8.451], [-2.525, -5.816, 8.454], [-1.263, -3.633, 8.452], [-5.04, -1.452, 8.458], [-5.041, -10.173, 8.455], [-1.264, -7.997, 8.46], [-3.782, -8.0, 9.558], [-3.78, -3.63, 9.554], [-2.521, -1.455, 9.555], [-5.036, -5.816, 9.554], [-5.043, -1.449, 9.56], [-2.517, -10.175, 9.562], [-2.526, -5.818, 9.559], [-1.259, -3.632, 9.554], [-5.038, -10.171, 9.558], [-1.262, -7.996, 9.561], [-4.851, -6.201, 12.235], [-5.268, -9.813, 12.243], [-4.489, -2.591, 12.295], [-2.345, -6.151, 12.48], [-2.731, -9.765, 12.484], [-1.922, -2.511, 12.503], [-5.862, -7.93, 13.294], [-4.998, -0.656, 13.291], [-5.5, -4.341, 13.3], [-2.76, -4.295, 13.601], [-3.116, -7.922, 13.628], [-2.241, -0.64, 13.631], [-4.476, -9.651, 14.391], [-4.084, -6.028, 14.398], [-3.611, -2.351, 14.407], [-1.092, -2.401, 14.93], [-1.557, -6.055, 14.934], [-1.946, -9.672, 14.935], [-5.127, -4.294, 15.612], [-5.536, -7.919, 15.61], [-4.686, -0.647, 15.618], [-2.771, -4.195, 15.916], [-3.197, -7.836, 15.934], [-2.333, -0.554, 15.934], [-4.347, -2.526, 16.84], [-4.771, -6.156, 16.846], [-5.175, -9.781, 16.844], [-2.025, -2.429, 17.137], [-2.454, -6.062, 17.143], [-2.854, -9.694, 17.152], [-0.999, -4.328, 17.841], [-1.412, -7.957, 17.844], [-0.568, -0.694, 17.846], [-3.516, -4.326, 18.424], [-3.931, -7.96, 18.429], [-3.09, -0.691, 18.423], [-4.542, -2.424, 19.126], [-4.964, -6.058, 19.128], [-5.38, -9.694, 19.126], [-1.832, -2.52, 19.426], [-2.25, -6.151, 19.428], [-2.662, -9.787, 19.432], [-5.286, -4.192, 20.341], [-5.704, -7.828, 20.341], [-4.858, -0.559, 20.346], [-2.571, -4.286, 20.647], [-2.986, -7.921, 20.645], [-2.148, -0.655, 20.644], [-3.598, -2.387, 21.349], [-4.02, -6.02, 21.344], [-4.433, -9.653, 21.345], [-1.082, -2.381, 21.928], [-1.505, -6.02, 21.927], [-1.914, -9.653, 21.93], [-5.092, -4.282, 22.625], [-5.5, -7.917, 22.623], [-4.658, -0.648, 22.634], [-2.77, -4.192, 22.933], [-3.181, -7.826, 22.927], [-2.337, -0.55, 22.931], [-4.35, -2.52, 23.849], [-4.758, -6.145, 23.834], [-5.169, -9.778, 23.85], [-1.991, -2.423, 24.158], [-2.416, -6.061, 24.163], [-2.82, -9.686, 24.164]]}}], "notes_on_the_results": {"notes": ["at hole barriers under 0.59 eV the Fermi level is inside r²SCAN's own valence band, whose holes may hold the barrier up", "the search could add or remove atoms at the chemical potentials given, as if from a reservoir, and the interface energy includes what that gained; had the two crystals been their only source, with pure elements left over, the same cells would give 1.30 J/m², or less if those elements reacted in turn"]}, "run_times": ["structure search with the learned potential PET-MAD, 2 runs (266 to 304 atoms): 1,492 to 1,569 s each on 16 vCPUs (Intel Xeon).", "r²SCAN relaxation in our DFT code, 2 runs (266 to 304 atoms): 310 to 848 s each on 16 vCPUs (AMD EPYC, Intel Xeon).", "r²SCAN single point in our DFT code (266 atoms): 1,871 s on 16 vCPUs (Intel Xeon).", "r²SCAN single point in our DFT code (304 atoms): 1,273 s on 60 vCPUs (Intel Xeon)."]}